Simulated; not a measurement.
{"formula": "Ca3CrTa3N8", "space_group": "R-3m", "property": "electric field gradients and quadrupole couplings", "method": {"name": "r²SCAN", "program": "dft", "known_error": "In our tests on 74 crystals, none a known magnet or with a U, 83 quadrupole couplings lay typically 10% from the measured ones, but small ones can be far off, and in four salts with nearly degenerate d orbitals Fe's Mössbauer splittings were mostly 1.6 to 3 times too large."}, "notes": ["The gradients are for atoms at rest. Vzz is the tensor's principal value of largest size. A coupling is the size of eQVzz/h, for the isotope's tabulated quadrupole moment Q (Stone, IAEA, INDC(NDS)-0833, 2021). A site's number counts its element's sites in the structure's order.", "Spin–orbit coupling is left out, which can move the gradients at and beside Ta. In our tests it moved some heavy elements' by next to nothing, and Bi's in Bi₂Se₃ by over half.", "The gradients are those of the magnetic state, whose order, uneven filling of the orbitals or slight distortion can give a site a gradient or an asymmetry that the structure's symmetry forbids. Where it makes a site's atoms differ, the largest is given. An NQR line leaves out the hyperfine field of that order, which would split it.", "The remaining notes are on the crystal's structure and ground state.", "r²SCAN can choose the wrong magnetic order, or give one to a crystal that really has none."], "caution": "The crystal's structure or ground state is in some doubt; see the notes after the results.", "values": {"sites": {"Ca": {"Vzz_1e21_V_per_m2": -3.52, "asymmetry": 0.28, "isotope": "43Ca", "quadrupole_coupling_size_MHz": 3.47, "highest_NQR_line_MHz": 0.738}, "Cr": {"Vzz_1e21_V_per_m2": -1.08, "asymmetry": 0.14, "isotope": "53Cr", "quadrupole_coupling_size_MHz": 3.92, "highest_NQR_line_MHz": 1.97}, "Ta": {"Vzz_1e21_V_per_m2": 17.3, "asymmetry": 0.54, "isotope": "181Ta", "quadrupole_coupling_size_MHz": 1330, "highest_NQR_line_MHz": 276}, "N1": {"Vzz_1e21_V_per_m2": -0.137, "asymmetry": 0.01, "Vzz_axis": "along c", "isotope": "14N", "quadrupole_coupling_size_MHz": 0.068, "highest_NQR_line_MHz": 0.051}, "N2": {"Vzz_1e21_V_per_m2": 1.18, "asymmetry": 0.52, "Vzz_axis": "towards a neighbouring Cr", "isotope": "14N", "quadrupole_coupling_size_MHz": 0.581, "highest_NQR_line_MHz": 0.511}}}, "structure": {"cell": {"a": 6.228, "c": 16.656}, "sites": [["Ca", "9d", 0.5, 0, 0.5], ["Cr", "3a", 0, 0, 0], ["Ta", "9e", 0.5, 0, 0], ["N", "6c", 0, 0, 0.2622], ["N", "18h", 0.165, 0.835, 0.6013]], "relaxed_in": "r²SCAN", "starting_structure": "a calculated one from the Alexandria database"}, "ground_state": {"method": "r²SCAN", "program": "dft", "energy_above_hull_meV_per_atom": 55, "magnetic_order": "antiferromagnetic"}, "notes_on_the_results": {"notes": ["By Löwdin's projections, N1's p orbital along the axis of Vzz holds 1.43 electrons, and the two across it 1.43 each on average; N2's p orbital along the axis of Vzz holds 1.39 electrons, and the two across it 1.43 each on average. These counts move charge from anions to cations, so they compare only between sites with like neighbours, and to about 0.03 electron. In our tests an imbalance of under 0.2 electron followed the gradient poorly.", "The remaining notes are on the crystal's structure and ground state.", "Calculated moments can open a gap as narrow as this crystal's in one that is really a metal, as r²SCAN's do in TaSe₂, though a real gap may also be wider."]}, "run_times": {"this_property": ["r²SCAN single point with electric field gradients (30 atoms, 224 k-points, spin-polarised): 45 s on 16 vCPUs (AMD EPYC).", "r²SCAN single point (30 atoms, 224 k-points, spin-polarised): 60 s on 16 vCPUs (AMD EPYC).", "Together these used 28 vCPU-minutes."]}}